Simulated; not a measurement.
{"formula": "NiRh2Te2", "space_group": "Ibam", "property": "relaxed structure and formation energy", "method": {"name": "r²SCAN", "program": "our DFT code", "known_error": "On compounds other than oxides and halides in our tests, it missed measured formation enthalpies by 0.06 eV per atom and volumes by 1.6% on average. Its competing phases and elements may have used any of our builds. Put on one zero, their energies agreed within 0.13 meV per atom in nine of ten, but about one magnetic run in fifty ended in another state."}, "notes": ["A learned potential took the relaxation's first steps, and DFT finished it. No distortion of lower symmetry was looked for, except any that an order of spins or orbitals brings, so the crystal may be unstable against one.", "The values with spin–orbit coupling rest on a further run, with no atom moved. All the others leave it out. In our tests on six compounds, our DFT code and VASP differed by 0.01 eV per atom on average in the coupling's effect on the formation energy.", "The hull is built from a list of measured and predicted phases of these elements, in the same method. Most of those were relaxed by a learned potential and then loosely by DFT, which in a few left the potential's cell as it was.", "In our tests the cohesive energies of 22 transition metals missed by 0.4 eV per atom on average, and a compound carries its elements' errors in proportion.", "The states at the Fermi level are averaged over about 0.1 eV.", "The formation energy is relative to ferromagnetic fcc Ni, fcc Rh and trigonal Te.", "Our list of phases has no other structure of this formula, so none was compared."], "structure": {"cell": {"a": 6.337, "b": 10.803, "c": 5.075}, "sites": [["Ni", "4a", 0, 0, 0.25], ["Rh", "8j", 0.1345, 0.3916, 0], ["Te", "8j", 0.2346, 0.1464, 0]], "relaxed_in": "r²SCAN", "before_relaxation": {"source": "a calculated one from the Open Quantum Materials Database", "space_group": "Ibam", "cell": {"a": 6.362, "b": 10.893, "c": 5.105}, "sites": [["Ni", "4a", 0, 0, 0.25], ["Rh", "8j", 0.1355, 0.3934, 0], ["Te", "8j", 0.2338, 0.148, 0]]}}, "values": {"formation_energy_eV_per_atom": -0.285, "energy_above_hull_meV_per_atom": 32, "cohesive_energy_eV_per_atom": 4.3, "band_gap_eV": 0.0, "states_at_fermi_level_per_eV_per_atom": 0.34, "unenhanced_sommerfeld_coefficient_mJ_per_K2_per_mol_of_atoms": 0.81, "density_g_per_cm3": 9.93, "volume_Å3_per_atom": 17.37, "magnetic_order": "none", "formation_energy_with_spin_orbit_eV_per_atom": -0.272, "band_gap_with_spin_orbit_eV": 0.0, "states_at_fermi_level_with_spin_orbit_per_eV_per_atom": 0.35, "dimensions_of_bonding": 3, "is_polar": false, "nearest_neighbours_Å": {"Ni–Te": 2.51, "Rh–Te": 2.57}, "neighbours": {"Ni": "4 Te at 2.51 Å, 2 Ni at 2.54 Å and 4 Rh at 2.89 Å [NiTe₄ tetrahedron, angles 102 to 119°]", "Rh": "5 Te at 2.57 to 2.88 Å, 2 Ni at 2.89 Å and 3 Rh (1 at 2.90 and 2 at 3.06 Å)", "Te": "2 Ni at 2.51 Å and 5 Rh at 2.57 to 2.88 Å"}, "lowest_mixture_of_other_formulas": [{"formula": "RhTe", "space_group": "P2_1/c", "share_of_atoms": 0.8, "formation_energy_eV_per_atom": -0.397, "structure_is_by_analogy": true}, {"formula": "Ni", "share_of_atoms": 0.2}], "energy_above_that_mixture_meV_per_atom": 32}, "notes_on_the_results": {"notes": ["Through its 4 Te, Ni shares edges with 2 Ni and 4 Rh, and corners with 12 Rh. Through its 5 Te, Rh shares edges with 2 Ni and 7 Rh, and corners with 6 Ni and 6 Rh (Rh–Te–Rh 113 to 177°).", "The relaxed crystal is itself among the listed phases, one from OQMD.", "No lower state came from starting with parallel spins."]}, "run_times": {"relaxation_and_ground_state": ["The learned potential PET-OMat, first guess at the structure, which DFT may not use (10 atoms): 8 s on 4 vCPUs (Intel Xeon).", "Our DFT code, r²SCAN single point, 5 runs (10 atoms): from 12 s (240 k-points, light settings) to 30 s (576 k-points) on 4 vCPUs (AMD EPYC), summing to 1.7 min.", "Our DFT code, r²SCAN relaxation (10 atoms, 240 k-points, 5 steps): 10 s on 16 vCPUs (AMD EPYC).", "Our DFT code, r²SCAN single point with band energies (10 atoms, 240 k-points, bands at 207 k-points): 15 s on 16 vCPUs (Intel Xeon).", "Our DFT code, r²SCAN single point with density of states (10 atoms, 135 k-points, 1,080-point k-mesh for the density of states): 13 s on 16 vCPUs (AMD EPYC).", "Our DFT code, r²SCAN+SOC single point with density of states (10 atoms, 135 k-points, 1,080-point k-mesh for the density of states): 33 s on 16 vCPUs (AMD EPYC).", "Together these used 26 vCPU-minutes."]}}